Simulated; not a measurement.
{"formula": "MnHf(SO4)3", "space_group": "R3c", "property": "Bader charges", "method": {"name": "r²SCAN+U (U = 1.7 eV on Mn), with Bader's analysis of the density", "program": "our DFT code", "known_error": "In our tests on over 100 crystals, our DFT code's and VASP's mean charges of an element differed by 0.01 e in the median, and by about 0.3 e at most, in perchlorates, where our DFT code's match a calculation with all the electrons."}, "notes": ["A Bader charge is not an oxidation state: in a salt it's usually smaller, and in an alloy it also counts how the atoms share the space.", "Our own script averages the atoms' charges, and gives any maximum of the density on a bond between two like atoms of a non-metal or metalloid to those atoms.", "The values leave out spin–orbit coupling.", "The remaining notes are on the crystal's structure and ground state.", "In our tests on oxides of divalent Mn or Ni, the gap in r²SCAN with a U was mostly too narrow, by up to 1.8 eV.", "r²SCAN+U can choose the wrong magnetic order, or give one to a crystal that really has none."], "values": {"mean_charges_e": {"Mn": 1.69, "Hf": 2.86, "S": 4.15, "O": -1.42}, "mean_basin_volumes_Å3": {"Mn": 10.0, "Hf": 10.0, "S": 3.5, "O": 16.5}}, "structure": {"cell": {"a": 8.633, "c": 23.951}, "sites": [["Mn", "6a", 0, 0, 0.0066], ["Hf", "6a", 0, 0, 0.2068], ["S", "18b", 0.0474, 0.3787, 0.273], ["O", "18b", 0.0636, 0.2228, 0.5611], ["O", "18b", 0.0566, 0.2162, 0.2558], ["O", "18b", 0.1251, 0.4669, 0.6227], ["O", "18b", 0.171, 0.4521, 0.3223]], "relaxed_in": "r²SCAN+U (U = 1.7 eV on Mn)", "starting_structure": "a guess, made by putting other elements into another crystal's structure, and relaxing or resizing it with learned potentials"}, "ground_state": {"method": "r²SCAN+U", "program": "our DFT code", "energy_above_hull_meV_per_atom": 0, "magnetic_order": "antiferromagnetic"}, "notes_on_the_results": {"notes": ["The basins leave out 11% of the cell, where the density is under 0.001 electrons per bohr³."]}, "run_times": {"this_property": ["Our DFT code, r²SCAN+U single point with Bader charges (34 atoms, 108 k-points, spin-polarised): 78 s on 16 vCPUs (AMD EPYC)."]}}